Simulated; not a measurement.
{"property": "binding of a point defect to a dislocation", "host": "BP", "host_structure": "zinc-blende", "dislocation": "30° Shockley partial", "burgers_vector": "1/6⟨112⟩, 1.85 Å long", "line": "⟨110⟩", "glide_plane": "{111}", "core": "P core", "form": "glide set, with its core atoms paired along the line", "defect": "interstitial Li", "series": ["Interstitials at the 30° Shockley partial (P core) in BP, by defect", "Interstitial Li at the dislocations of BP, by dislocation"], "definition": "The defect's energy in the perfect crystal less that at its best place found at the core, each over the same cell without it, so that a positive value means attraction. The defect is defined by the atoms added and removed, and may take any shape. The main value has the Fermi level at the middle of each method's own gap, and on each side the charge that HSE06 makes stable there, among those found. The cores' own bands keep their filling.", "cell": "A periodic cell of 576 atoms, 12.8 Å long along the line, has two straight dislocations of opposite sign, joined by a ribbon of intrinsic stacking fault. Each lies 15 Å from the nearest other, and the cell was strained to cancel its mean stress, except along the line. The two cores are chemically unlike, and can carry opposite charges, which shifts each one's electrostatic potential. One dislocation takes the defect.", "method": "Plane-wave PAW DFT in our DFT code, at 0 K, with no vibrations or spin–orbit coupling. Every run has a cutoff of 330 eV (the middle of its fade, and below the program's default for many elements) and Gaussian smearing of 0.01 eV. r²SCAN relaxed the structures, at its own lattice. The values in HSE06 and a dielectric-dependent r²SCAN hybrid (11.4% exact exchange, which is 1/ε∞ in r²SCAN) are single points on those. Each supercell's energy follows our DFT code's search for lower electronic states, magnetic ones included. The reference is a perfect supercell of 576 atoms with the same length along the line. Forces are under 0.02 eV/Å, at the k-point (¼, ¼, ¼). Charged cells have Kumagai and Oba's correction, with r²SCAN's static permittivity (a mean of 8.8), and the two cells are aligned by the potential at the atoms farthest from the cores. A charge counts only where our own test finds its carriers bound to the defect, and not spread through the cell or along a core. A carrier that only a hybrid's own relaxation would trap is missed.", "search": "At the core the learned potential PET-MAD made 96 relaxations, from unlike hollows and other places and from random leaps. At each charge of the main search another learned potential relaxed 76 starts. In 104 more in all, the interstitial had changed places with a near atom. DFT relaxed 15 structures: the lowest of those, and at other charges its own lowest and some with a bond opened. The perfect crystal was searched likewise, with 5 in DFT.", "known_errors": "This kind of calculation missed its small check against measurements. In Si, r²SCAN binds neutral O 44% and neutral B 90% more strongly than measured, and neutral Au 53% more weakly, though measurements average over sites. A weaker check of sites, mostly against images of nitride alloys, passed with 9 of 10: in eight cases in GaN, AlN and diamond (four from one experiment) r²SCAN puts the solute on the observed side of the core, as its size alone would, and in GaN it picks the dislocation that gathers more Al, but not the one that gathers more Mg. Binding energies in other hosts, and the charge levels, are unchecked. In 15 repeats, a cell with 1.8 times the atoms changed r²SCAN's binding by 0.025 eV (3%) on average, and by up to 0.08 eV (20%) for a charged dopant in GaAs. In 5, a longer line changed it by 0.016 eV (1%) on average. In 29 random cases, two searches from different seeds, one twice as wide and neither with exchanges of atoms, gave main values within 0.05 eV in 25. For a vacancy and an interstitial in SiC they differed by 0.6 and 0.7 eV (19 and 66%). In 6 cases the energy at some charge differed by over 0.1 eV, so the other charges and the levels are less sure. On 67 bindings in 14 semiconductors, r²SCAN in VASP differed by 0.024 eV (2%) on average, and at most by 0.18 eV (43%), for Cu in InP. That leaves out five in which VASP ended in another spin state, and those in which it gave no value. In 58 tests of r²SCAN, PBEsol and RPBE on small cells, these settings gave forces within 0.5% of those at 600 eV with the default cores.", "doubts": ["A charged defect's binding here includes the electrostatic potential of a charged line, which depends on the distance to the other core, and in a real crystal on its screening.", "Some of these results are doubtful; see the notes after them."], "charge": {"at_the_core": -1, "in_the_perfect_crystal": 1}, "binding_energy_eV": {"r²SCAN": 0.58, "HSE06": 0.41, "dielectric-dependent r²SCAN hybrid": 0.52}, "agreement": "All find attraction. They span 0.17 eV, or 34% of their mean size.", "by_charge": {"+3": {"r²SCAN at the core": "leaves holes in a band", "r²SCAN in the perfect crystal": "not calculated"}, "+1": {"r²SCAN at the core": "5 B + 4 P at 2.19–2.70 Å, 0.0 μB", "r²SCAN in the perfect crystal": "4 B + 6 P at 2.02–2.32 Å, 0.0 μB", "binding_eV": {"r²SCAN": 0.42, "HSE06": 0.35}}, "0": {"r²SCAN at the core": "4 B + 5 P at 2.16–2.68 Å, 1.0 μB", "r²SCAN in the perfect crystal": "leaves electrons in a band"}, "−1": {"r²SCAN at the core": "5 B + 4 P at 2.16–2.67 Å, 0.0 μB", "r²SCAN in the perfect crystal": "leaves electrons in a band"}, "−3": {"r²SCAN at the core": "leaves electrons in a band", "r²SCAN in the perfect crystal": "not calculated"}}, "charge_levels": {"about": "Transitions between the charges that count, in eV above the perfect crystal's valence edge, so with no shallow, hydrogen-like ones. HSE06 has only the charges that r²SCAN makes stable, or nearly so, in or near its gap, at the core or in the crystal. The core's are given only within the window in which the clean core stays neutral, as judged by the clean array's bands and by opening a bond to trap two carriers.", "r²SCAN": {"crystal's_gap": 1.42, "in_the_perfect_crystal": "none found", "window": [0.15, 1.15], "at_the_core": {"+1/−1": 0.63}, "binding_eV_with_the_Fermi_level_at_the_window's_ends": [0.42, 1.46]}, "HSE06": {"crystal's_gap": 1.96, "in_the_perfect_crystal": "none found", "window": [0.16, 1.68], "at_the_core": {"+1/−1": 0.95}, "binding_eV_with_the_Fermi_level_at_the_window's_ends": [0.35, 1.81]}}, "by_place": {"about": "r²SCAN's binding at each unlike place that it relaxed, with the charge +1 there and in the perfect crystal. It leaves out 1 where the defect didn't hold that charge or the other dislocation changed, which may be lower.", "columns": ["x from the core's middle (Å)", "y", "the clean site's volume (% over the crystal's)", "nearest atoms", "binding (eV)"], "rows": [[0.0, 0.3, 7.2, "5 B + 4 P at 2.19–2.70 Å", 0.42], [-0.8, -1.7, 1.5, "4 B + 5 P at 2.12–2.51 Å", 0.04], [2.3, 3.2, 3.2, "4 B + 6 P at 2.02–2.39 Å", 0.0]]}, "structures_in_r²SCAN": {"about": "Of the main states. Atoms are given in Å from the guest, with z along the line, and at the core y normal to {111}. The crystal's nearest neighbours are 1.96 Å apart. An interstitial's clean site is the six nearest atoms of the clean cell. A Löwdin charge depends on its basis, and suits only a comparison of the two places.", "clean_core": {"period_ang": 6.42, "in_6.42_ang_of_line": {"rings_of_3_4_5_or_7_atoms": {"5": 3}, "atoms_without_their_four_usual_neighbours": {"P bonded to 3 B and 1 P": 2}}, "shortest_and_longest_bonds_ang": {"B–P": [1.9, 2.08], "P–P": [2.35, 2.35]}, "least_and_greatest_bond_angle_deg": [92, 123]}, "at_the_core": {"ang_from_the_core's_middle": 0.2, "side": "level with its middle", "clean_site's_Voronoi_volume_percent_over_the_crystal's": 7.6, "electron's_potential_energy_at_the_clean_site_over_the_far_atoms'_eV": -0.62, "nearest_atoms": "5 B + 4 P at 2.16–2.67 Å", "host_atoms_that_moved_over_0.3_bonds": 2, "Lowdin_charge_e": 0.79, "moment_added_to_the_cell_muB": 0.0, "charge_correction_eV": 0.1, "atoms": ["Li 0.00 0.00 0.00", "B 1.60 -0.30 1.42", "B -1.75 -0.30 -1.28", "P -0.13 -1.14 -2.01", "P -0.05 -1.12 2.09", "B 0.41 2.30 -0.63", "P 1.43 1.67 1.11", "B 1.61 -0.31 -1.85", "P -1.55 1.70 -0.95", "B -1.77 -0.28 1.97", "P 2.53 -0.95 -0.21", "P -2.69 -0.94 0.34", "P 1.42 1.65 -2.14", "P -1.53 1.68 2.28", "B -0.08 -3.01 -1.59", "B -0.09 -3.00 1.67", "B -2.47 2.37 0.67", "B 0.40 2.29 2.60"]}, "in_the_perfect_crystal": {"nearest_atoms": "4 B + 6 P at 2.02–2.32 Å", "host_atoms_that_moved_over_0.3_bonds": 0, "Lowdin_charge_e": 0.78, "moment_added_to_the_cell_muB": 0.0, "charge_correction_eV": 0.1, "atoms": ["Li 0.00 0.00 0.00", "B 0.95 -0.67 -1.64", "B 0.95 -0.67 1.65", "B -1.90 -0.67 0.00", "B 0.00 2.02 0.00", "P -0.95 -1.34 -1.64", "P 0.95 1.34 -1.64", "P -0.95 -1.34 1.64", "P 0.95 1.34 1.64", "P -1.90 1.34 0.00", "P 1.90 -1.34 0.00"]}}, "notes_on_the_results": {"doubts": ["Atoms over two bonds from the defect moved by up to 0.8 Å, so the core has shifted or been rebuilt, and the value holds for one defect in each 13 Å of line."]}, "run_times": ["r²SCAN relaxation of the host alone in the dipole's cell, with a search for lower electronic states, in our DFT code (576 atoms): 23 s on one H100.", "a search of a defect's sites and shapes, with the learned potential PET-MAD, 2 runs (576 atoms): 463 to 794 s each on 16 vCPUs (AMD EPYC 9755).", "r²SCAN relaxation of the defect in the dipole's cell, with a search for lower electronic states, in our DFT code, 15 runs (577 atoms): 19 to 85 s each on one H100.", "relaxations with a learned potential, and not DFT, 12 runs (577 atoms): 6 to 21 s each on one shared H100.", "r²SCAN relaxation of the host after the guest has left, in the dipole's cell, with a search for lower electronic states, in our DFT code, 2 runs (576 atoms): 22 to 23 s each on one H100.", "HSE06 single point of the defect in the dipole's cell, with a search for lower electronic states, in our DFT code, 2 runs (577 atoms): 34 s each on one H100.", "HSE06 single point of the host alone in the dipole's cell, with a search for lower electronic states, in our DFT code (576 atoms): 33 s on one H100.", "r²SCAN relaxation of carriers that the clean core traps, in the dipole's cell, with a search for lower electronic states, in our DFT code, 2 runs (576 atoms): 20 to 26 s each on one H100.", "HSE06 single point of carriers that the clean core traps, in the dipole's cell, with a search for lower electronic states, in our DFT code (576 atoms): 36 s on one H100.", "dielectric-dependent r²SCAN hybrid single point of the defect in the dipole's cell, with a search for lower electronic states, in our DFT code (577 atoms): 41 s on one H100.", "dielectric-dependent r²SCAN hybrid single point of the host alone in the dipole's cell, with a search for lower electronic states, in our DFT code (576 atoms): 44 s on one H100.", "r²SCAN relaxation of the host alone in the perfect supercell, with a search for lower electronic states, in our DFT code (576 atoms): 20 s on one H100.", "r²SCAN relaxation of the defect in the perfect supercell, with a search for lower electronic states, in our DFT code, 5 runs (577 atoms): 18 to 36 s each on one H100.", "HSE06 single point of the defect in the perfect supercell, with a search for lower electronic states, in our DFT code (577 atoms): 33 s on one H100.", "HSE06 single point of the host alone in the perfect supercell, with a search for lower electronic states, in our DFT code (576 atoms): 32 s on one H100.", "dielectric-dependent r²SCAN hybrid single point of the defect in the perfect supercell, with a search for lower electronic states, in our DFT code (577 atoms): 42 s on one H100.", "dielectric-dependent r²SCAN hybrid single point of the host alone in the perfect supercell, with a search for lower electronic states, in our DFT code (576 atoms): 41 s on one H100."]}